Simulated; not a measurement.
{"formula": "RbAgHgSe2", "space_group": "C2/m", "property": "electric field gradients and quadrupole couplings", "method": {"name": "r²SCAN+rVV10", "program": "dft", "known_error": "These runs use's own PAW data, which differ from the ground state's."}, "notes": ["The gradients are for atoms at rest. Vzz is the tensor's principal value of largest size. A coupling is the size of eQVzz/h, for the isotope's tabulated quadrupole moment Q (Stone, IAEA, INDC(NDS)-0833, 2021). A site's number counts its element's sites in the structure's order.", "Spin–orbit coupling is left out, which can move the gradients at and beside Hg. In our tests it moved some heavy elements' by next to nothing, and Bi's in Bi₂Se₃ by over half.", "We haven't compared a gradient at Hg with measurement, so the known error doesn't cover it.", "The remaining notes are on the crystal's structure and ground state.", "r²SCAN+rVV10 puts Cu's and Ag's filled d levels too high, so such a compound's gap is typically 0.6 to 1.1 eV too narrow, and can close."], "caution": "The crystal's structure or ground state is in some doubt; see the notes after the results.", "structure": {"cell": {"a": 13.554, "b": 4.403, "c": 10.03, "beta": 101.35}, "sites": [["Rb", "4i", 0.1676, 0, 0.183], ["Ag", "4i", 0.1375, 0, 0.5716], ["Hg", "4i", 0.4592, 0, 0.2871], ["Se", "4i", 0.128, 0, 0.837], ["Se", "4i", 0.3608, 0, 0.5716]], "relaxed_in": "r²SCAN+rVV10", "starting_structure": "a calculated one from the Alexandria database"}, "values": {"sites": {"Rb": {"Vzz_1e21_V_per_m2": -3.06, "asymmetry": 0.06, "isotope": "87Rb", "quadrupole_coupling_size_MHz": 9.86, "highest_NQR_line_MHz": 4.93}, "Ag": {"Vzz_1e21_V_per_m2": 12.3, "asymmetry": 0.09}, "Hg": {"Vzz_1e21_V_per_m2": 39.0, "asymmetry": 0.34, "Vzz_axis": "at 84° to its shortest bond (to Se)", "isotope": "201Hg", "quadrupole_coupling_size_MHz": 365, "highest_NQR_line_MHz": 186}, "Se1": {"Vzz_1e21_V_per_m2": -20.9, "asymmetry": 0.42}, "Se2": {"Vzz_1e21_V_per_m2": 21.8, "asymmetry": 0.06}}}, "ground_state": {"method": "r²SCAN+rVV10", "program": "dft", "energy_above_hull_meV_per_atom": 41, "magnetic_order": "none"}, "notes_on_the_results": {"notes": ["The remaining notes are on the crystal's structure and ground state.", "The crystal's relaxation moved far from the starting structure."]}, "run_times": {"this_property": ["r²SCAN+rVV10 single point with electric field gradients (10 atoms, 144 k-points): 21 s on 4 vCPUs (Intel Xeon)."]}}